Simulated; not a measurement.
{"formula": "MgTeO3", "space_group": "Pnma", "property": "spin–orbit splittings at the band edges", "method": {"name": "r²SCAN with spin–orbit coupling", "program": "dft", "known_error": "In our tests on 11 semiconductors with no atom heavier than tellurium, r²SCAN's split-off energies were typically 5% under the measured ones (in Carrier and Wei, arXiv:cond-mat/0403409), while its gaps are usually too narrow, and its spin splittings have had only one test against measurement (Sakano et al., arXiv:1205.3005)."}, "notes": ["The bands, and so the gap, were made self-consistent with spin–orbit coupling, with no atom moved.", "The crystal has an inversion, which with time reversal keeps every level twofold, so no band's spins are split.", "Coordinates of k are in the reciprocal axes of the conventional cell.", "The remaining notes are on the crystal's structure and ground state.", "The gap in r²SCAN is typically 20 to 30% too narrow, by our tests."], "caution": "The crystal's structure or ground state is in some doubt; see the notes after the results.", "values": {"r²SCAN_gap_without_the_coupling_eV": 3.91, "r²SCAN_gap_with_the_coupling_eV": 3.85, "valence_top_at": "near k = (0, 0, 0.15)", "conduction_bottom_at": "near k = (0, 0.4, 0.31)", "valence_spin_splitting_meV": 0, "valence_spin_splitting_coefficient_α_eV_Å": 0, "conduction_spin_splitting_meV": 0, "conduction_spin_splitting_coefficient_α_eV_Å": 0}, "structure": {"cell": {"a": 5.999, "b": 7.641, "c": 5.292}, "sites": [["Mg", "4a", 0, 0, 0], ["Te", "4c", 0.009, 0.25, 0.4871], ["O", "4c", 0.4477, 0.25, 0.6604], ["O", "8d", 0.1814, 0.5672, 0.6413]], "relaxed_in": "r²SCAN", "starting_structure": "a guess, made by putting other elements into another crystal's structure, and relaxing or resizing it with learned potentials"}, "ground_state": {"method": "r²SCAN", "program": "dft", "energy_above_hull_meV_per_atom": 62, "magnetic_order": "none"}, "notes_on_the_results": {"notes": ["Without the coupling, neither edge is a threefold level that lies clear of the other bands, so no split-off energy is given.", "The remaining notes are on the crystal's structure and ground state.", "Only estimates put some other structures of this formula higher, so one may still be lower. They rest partly on a stored DFT result in the DFT code's r²SCAN+rVV10, shifted by a fit to the scale of the DFT code's r²SCAN, and partly on a structure that a learned potential relaxed, and DFT didn't."]}, "run_times": {"this_property": ["r²SCAN+SOC single point with band energies (20 atoms, 36 k-points, with a search for the band edges over many further k-points): 14 s on 16 vCPUs (AMD EPYC)."]}}